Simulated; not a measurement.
{"material": "amorphous SiO₂/largely crystalline HfO₂ with an oxide layer of 75% Sc and 25% Ti", "family": "dipole layers between amorphous silica and largely crystalline hafnia", "design": {"dopant": "Ti", "codopant": "Sc", "share": 75}, "added_cations_1e14_per_cm2": {"Sc": 5.44, "Ti": 1.81}, "method": "Learned potentials made this structure. NEP89 quenched the two films, and PET-MAD relaxed them, and then, with every mass set to 25 u, melted the middle of the stack at 5000 K, held it at 3200 K for 4.5 ps, cooled it to 1400 K in 9 ps and then to 100 K, and relaxed it. r²SCAN at 500 eV (PAW, Γ point, dipole correction) then relaxed it for up to 12 steps, towards 0.12 eV/Å. Atoms tagged 0 stayed where the potentials put them, and those tagged 2 moved as one body. The undoped stacks' and crystalline oxides' values were calculated beforehand in the DFT code, with the same PAW files. A threshold shift is the vacuum step of a blank, which is the same stack with a layer of HfO₂, less this stack's.", "check_against_measurements": "This method missed its check: for six elements, differences between mean shifts were 0.32 V off, where 0.25 was allowed and predicting no change gives 0.44. That supports a large change's direction, and not its size. The other quantities are unchecked. Measured with Sc alone, in other stacks: −0.05 V for a whole film of its oxide, with fixed charge taken out (Adachi et al., ECS Transactions 11(4), 157, 2007). Measured with Ti alone, in other stacks: about +0.25 V for 1 nm of its oxide (Maeng et al., Applied Physics Letters 96, 082905, 2010).", "limits": "There is no silicon channel, gate metal or fixed charge, and the layer was put at the interface by hand. The potentials have no explicit long-range electrostatics. PET-MAD's energies favour large dipoles more than r²SCAN's do, so it probably exaggerates differences between layers. The slab's free faces can set its gap. The melt's height is fixed by an assumed volume for each oxide, which the added thickness mostly repeats.", "note": "This is one small glass. Its step scatters from glass to glass by 0.6 to 1.2 V, depending on the layer, so only the mean of many is a prediction. A state's shares are as the DFT code divides it among the atoms, and another division would give other shares.", "zero_of_the_shifts": "The blank only adds HfO₂ to HfO₂, which should shift nothing, yet its vacuum step lies 0.26 ± 0.05 V from that of the stack with no layer, for an unknown cause. So the zero of these shifts is unsure by about that much, and those from the blank were mostly more negative than the measured ones. This layer's mean shift is negative from the blank and positive from the stack with no layer, so the calculation doesn't show which way it moves a threshold.", "threshold_shift_of_all_cells_V": {"mean": -0.134, "standard_error": 0.06, "cells": 128, "mean_from_the_stack_with_no_layer": 0.131}, "r2SCAN": {"vacuum_step_hafnia_less_silica_eV": -1.649, "slab_gap_eV": 4.07, "highest_filled_state_shares": {"O": 0.93, "Si": 0.01, "Hf": 0.01, "Sc": 0.05, "Ti": 0.0}, "lowest_empty_state_shares": {"O": 0.24, "Si": 0.01, "Hf": 0.09, "Sc": 0.19, "Ti": 0.48}, "threshold_shift_V": 0.623, "largest_force_left_eV_per_angstrom": 0.09, "dopants": {"Sc": {"effective_coordination_number": 4.43, "oxygen_bond_angstrom": 2.056, "share_of_its_oxygens_on_Si": 0.24, "share_of_its_oxygens_on_Hf": 0.62}, "Ti": {"effective_coordination_number": 3.61, "oxygen_bond_angstrom": 1.818, "share_of_its_oxygens_on_Si": 0.5, "share_of_its_oxygens_on_Hf": 0.25}}, "Si_O_Si_bridges": 44, "oxygens_on_one_Si": 8, "O_O_bonds": 0}, "structure_from_the_learned_potentials": {"cell_angstrom": [10.5, 10.5, 29.0], "elements": "O Si O Si O O O O O O Si O Si O O O O Si O Si O O O Si O O Si O O O O Si Si Si O O Si O Si O O O O O O O Si Si Si O Si O Si Si O Si O O O O Si O Si Si O O O O O O Si O O Hf O O O O O O O Hf O O Hf O O Hf Hf Hf Hf O O O O O Hf O O O O O Hf O Hf Hf Hf O Hf O Hf Hf O O O Hf O Hf Hf O O O O Hf O O O O O O Hf O O Hf O O Hf O O Hf Hf O O O O O O O Sc Sc Ti Sc O Sc Ti O Sc O O O Sc O O O O", "tags": "100011000101101101011011100110011111000111001110001001111000010000000100112112122211122211122211212112212121122112112112212212222112221121122211111111111111111111111", "positions_angstrom": [[1.248, 2.928, 10.45], [8.499, 0.38, 6.572], [6.005, 5.307, 8.164], [9.253, 5.872, 7.107], [6.54, 0.117, 14.389], [6.959, 3.429, 10.067], [2.183, 1.842, 8.352], [8.112, 10.235, 8.015], [0.698, 2.908, 6.432], [6.26, 8.975, 9.432], [9.8, 2.844, 7.279], [9.828, 5.869, 10.874], [0.978, 1.743, 9.42], [5.594, 0.103, 7.545], [3.058, 3.73, 12.209], [7.682, 1.426, 12.197], [1.512, 9.627, 8.021], [6.749, 8.406, 10.859], [10.091, 1.973, 8.616], [9.447, 7.17, 9.962], [4.517, 4.233, 10.071], [7.318, 10.379, 5.56], [6.556, 0.966, 9.889], [4.555, 3.917, 11.689], [8.826, 9.733, 13.554], [7.854, 5.862, 6.274], [1.434, 7.113, 6.257], [0.339, 0.579, 14.667], [2.575, 8.686, 10.023], [1.994, 0.681, 5.992], [9.397, 4.352, 7.645], [1.157, 9.332, 10.62], [1.342, 0.235, 13.41], [1.607, 3.101, 12.004], [1.008, 6.755, 12.67], [5.907, 7.116, 11.27], [5.011, 2.874, 6.357], [5.503, 6.865, 6.056], [4.252, 7.87, 6.064], [8.252, 7.913, 10.695], [3.755, 7.387, 12.515], [0.89, 0.363, 10.222], [9.069, 6.907, 8.37], [4.816, 9.271, 5.348], [0.106, 8.285, 10.045], [5.18, 5.089, 12.61], [6.715, 2.088, 11.035], [2.5, 8.381, 8.413], [2.096, 2.129, 6.748], [8.59, 2.023, 6.549], [5.24, 6.714, 12.688], [5.71, 4.23, 5.776], [5.738, 3.947, 9.04], [10.383, 5.609, 12.408], [8.281, 5.247, 16.387], [7.501, 10.484, 13.041], [0.52, 4.118, 12.568], [1.685, 7.072, 7.877], [0.053, 6.23, 6.139], [9.991, 10.393, 6.266], [1.025, 9.971, 6.491], [5.378, 2.518, 11.869], [6.66, 10.376, 8.727], [6.28, 5.552, 6.563], [3.852, 8.416, 7.531], [5.303, 1.534, 5.475], [3.381, 3.003, 6.323], [5.571, 2.79, 7.901], [1.128, 8.597, 5.662], [1.086, 9.477, 12.276], [5.718, 0.02, 5.922], [2.946, 6.941, 5.572], [2.608, 9.89, 14.023], [7.997, 9.284, 18.299], [6.357, 9.182, 21.832], [1.214, 9.21, 16.353], [4.33, 1.609, 15.732], [6.355, 3.935, 21.833], [0.187, 5.971, 17.711], [8.108, 3.609, 23.644], [8.107, 8.861, 23.645], [4.605, 5.05, 22.127], [9.288, 5.552, 13.612], [1.092, 0.189, 20.002], [9.782, 1.658, 19.523], [9.856, 9.183, 21.828], [1.114, 1.167, 23.592], [8.105, 10.298, 22.118], [1.122, 4.193, 18.23], [2.774, 1.563, 19.534], [7.773, 3.96, 17.857], [9.859, 1.209, 21.637], [4.608, 1.167, 23.591], [2.853, 3.936, 21.834], [2.689, 7.067, 14.921], [6.115, 5.294, 17.997], [4.607, 10.297, 22.119], [4.62, 0.053, 19.959], [1.104, 3.607, 23.652], [9.806, 3.215, 18.042], [6.323, 8.109, 17.945], [6.356, 6.46, 21.642], [2.856, 7.713, 23.223], [8.208, 5.317, 19.644], [2.855, 2.46, 23.219], [4.461, 4.096, 18.375], [9.856, 2.463, 23.22], [2.876, 5.51, 17.906], [1.078, 9.463, 18.385], [1.102, 8.86, 23.646], [1.106, 5.048, 22.126], [9.883, 6.782, 19.469], [9.829, 8.432, 18.156], [2.858, 1.213, 21.631], [8.138, 0.109, 19.901], [2.828, 6.748, 19.579], [4.602, 3.607, 23.647], [6.384, 6.65, 19.48], [4.598, 9.255, 18.337], [9.859, 3.932, 21.832], [8.099, 1.17, 23.589], [1.12, 5.319, 19.981], [1.112, 6.42, 23.595], [1.105, 10.299, 22.118], [2.798, 8.16, 18.045], [2.861, 6.463, 21.639], [2.854, 9.188, 21.837], [9.856, 6.459, 21.642], [8.108, 6.419, 23.597], [1.106, 7.902, 19.833], [6.261, 1.489, 19.522], [6.354, 1.21, 21.633], [4.607, 8.857, 23.645], [6.357, 7.711, 23.224], [2.875, 0.206, 17.999], [7.932, 2.617, 19.552], [9.856, 7.715, 23.221], [4.518, 5.289, 20.011], [8.054, 7.825, 19.758], [6.354, 2.462, 23.217], [8.108, 5.049, 22.124], [4.606, 6.416, 23.601], [1.058, 2.686, 19.748], [10.389, 7.212, 15.368], [5.964, 7.307, 14.0], [1.625, 1.638, 12.7], [8.084, 9.218, 16.23], [4.619, 7.789, 19.768], [9.944, 2.111, 16.166], [9.809, 9.18, 15.245], [9.731, 5.463, 15.408], [6.305, 8.703, 15.305], [8.038, 2.397, 16.236], [3.155, 0.102, 15.868], [2.306, 7.832, 13.398], [4.653, 9.354, 16.242], [1.616, 7.176, 16.508], [2.773, 2.974, 17.953], [4.538, 2.627, 19.818], [6.662, 9.541, 12.003], [6.182, 1.356, 16.083], [6.317, 0.201, 17.929], [10.094, 0.598, 17.8], [6.005, 2.805, 17.776], [0.324, 3.961, 15.844]]}, "structure_after_r2SCAN": {"cell_angstrom": [10.5, 10.5, 29.0], "elements": "O Si O Si O O O O O O Si O Si O O O O Si O Si O O O Si O O Si O O O O Si Si Si O O Si O Si O O O O O O O Si Si Si O Si O Si Si O Si O O O O Si O Si Si O O O O O O Si O O Hf O O O O O O O Hf O O Hf O O Hf Hf Hf Hf O O O O O Hf O O O O O Hf O Hf Hf Hf O Hf O Hf Hf O O O Hf O Hf Hf O O O O Hf O O O O O O Hf O O Hf O O Hf O O Hf Hf O O O O O O O Sc Sc Ti Sc O Sc Ti O Sc O O O Sc O O O O", "tags": "100011000101101101011011100110011111000111001110001001111000010000000100112112122211122211122211212112212121122112112112212212222112221121122211111111111111111111111", "positions_angstrom": [[1.226, 2.971, 10.408], [8.499, 0.38, 6.572], [6.005, 5.307, 8.164], [9.253, 5.872, 7.107], [6.4, 0.106, 14.298], [6.942, 3.439, 10.077], [2.183, 1.842, 8.352], [8.112, 10.235, 8.015], [0.698, 2.908, 6.432], [6.286, 8.956, 9.405], [9.8, 2.844, 7.279], [9.812, 5.824, 10.802], [0.976, 1.758, 9.408], [5.594, 0.103, 7.545], [3.005, 3.746, 12.193], [7.605, 1.443, 12.184], [1.512, 9.627, 8.021], [6.734, 8.372, 10.836], [10.091, 1.973, 8.616], [9.424, 7.16, 9.95], [4.49, 4.238, 10.043], [7.318, 10.379, 5.56], [6.525, 0.972, 9.872], [4.498, 3.909, 11.655], [8.757, 9.803, 13.462], [7.854, 5.862, 6.274], [1.434, 7.113, 6.257], [0.281, 0.612, 14.576], [2.546, 8.695, 10.024], [1.994, 0.681, 5.992], [9.397, 4.352, 7.645], [1.104, 9.336, 10.556], [1.232, 0.222, 13.291], [1.565, 3.105, 11.965], [0.925, 6.725, 12.625], [5.882, 7.08, 11.225], [5.011, 2.874, 6.357], [5.503, 6.865, 6.056], [4.252, 7.87, 6.064], [8.248, 7.886, 10.736], [3.677, 7.324, 12.389], [0.877, 0.377, 10.196], [9.069, 6.907, 8.37], [4.816, 9.271, 5.348], [0.074, 8.28, 9.981], [5.147, 5.06, 12.584], [6.66, 2.094, 11.014], [2.5, 8.381, 8.413], [2.096, 2.129, 6.748], [8.59, 2.023, 6.549], [5.168, 6.687, 12.619], [5.71, 4.23, 5.776], [5.738, 3.947, 9.04], [10.317, 5.572, 12.345], [8.074, 5.298, 16.221], [7.394, 10.489, 12.984], [0.458, 4.089, 12.55], [1.685, 7.072, 7.877], [0.053, 6.23, 6.139], [9.991, 10.393, 6.266], [1.025, 9.971, 6.491], [5.292, 2.493, 11.809], [6.66, 10.376, 8.727], [6.28, 5.552, 6.563], [3.852, 8.416, 7.531], [5.303, 1.534, 5.475], [3.381, 3.003, 6.323], [5.571, 2.79, 7.901], [1.128, 8.597, 5.662], [0.932, 9.458, 12.201], [5.718, 0.02, 5.922], [2.946, 6.941, 5.572], [2.506, 9.869, 13.878], [7.75, 9.303, 18.094], [6.09, 9.215, 21.601], [1.016, 9.193, 16.183], [4.092, 1.678, 15.529], [6.087, 3.968, 21.602], [-0.06, 6.008, 17.494], [7.84, 3.642, 23.413], [7.84, 8.894, 23.414], [4.338, 5.082, 21.896], [9.164, 5.507, 13.49], [0.823, 0.227, 19.784], [9.521, 1.682, 19.304], [9.588, 9.216, 21.597], [0.846, 1.2, 23.361], [7.838, 10.331, 21.888], [0.859, 4.205, 17.98], [2.508, 1.609, 19.316], [7.519, 3.972, 17.636], [9.592, 1.242, 21.406], [4.34, 1.2, 23.36], [2.586, 3.969, 21.603], [2.642, 7.112, 14.812], [5.861, 5.306, 17.773], [4.34, 10.33, 21.888], [4.372, 0.087, 19.735], [0.837, 3.64, 23.421], [9.535, 3.23, 17.85], [6.066, 8.124, 17.669], [6.089, 6.492, 21.411], [2.588, 7.746, 22.992], [7.958, 5.345, 19.421], [2.588, 2.493, 22.988], [4.202, 4.113, 18.125], [9.589, 2.496, 22.989], [2.61, 5.546, 17.661], [0.84, 9.466, 18.201], [0.834, 8.893, 23.415], [0.839, 5.081, 21.895], [9.634, 6.803, 19.25], [9.589, 8.467, 17.982], [2.591, 1.246, 21.4], [7.89, 0.141, 19.685], [2.585, 6.756, 19.363], [4.335, 3.64, 23.416], [6.128, 6.669, 19.237], [4.346, 9.286, 18.128], [9.592, 3.965, 21.602], [7.832, 1.203, 23.358], [0.858, 5.346, 19.751], [0.845, 6.453, 23.364], [0.838, 10.332, 21.887], [2.567, 8.186, 17.868], [2.593, 6.496, 21.408], [2.587, 9.22, 21.606], [9.588, 6.492, 21.411], [7.841, 6.452, 23.366], [0.867, 7.921, 19.635], [6.002, 1.519, 19.296], [6.087, 1.243, 21.402], [4.34, 8.89, 23.414], [6.09, 7.744, 22.993], [2.617, 0.235, 17.807], [7.663, 2.644, 19.337], [9.589, 7.748, 22.99], [4.242, 5.305, 19.769], [7.777, 7.847, 19.532], [6.087, 2.495, 22.986], [7.841, 5.082, 21.893], [4.339, 6.449, 23.37], [0.798, 2.718, 19.519], [10.25, 7.211, 15.183], [5.836, 7.295, 13.947], [1.584, 1.619, 12.603], [7.907, 9.191, 16.061], [4.392, 7.809, 19.547], [9.718, 2.121, 15.99], [9.669, 9.169, 15.125], [9.562, 5.48, 15.301], [6.081, 8.692, 15.269], [7.815, 2.438, 16.031], [2.896, 0.199, 15.702], [2.241, 7.829, 13.274], [4.395, 9.443, 16.067], [1.472, 7.162, 16.328], [2.511, 2.991, 17.721], [4.278, 2.663, 19.582], [6.588, 9.524, 11.952], [5.938, 1.404, 15.879], [6.098, 0.225, 17.708], [9.847, 0.624, 17.572], [5.75, 2.819, 17.55], [0.169, 3.982, 15.76]]}, "run_times": ["melt and quench of 2 cells with the learned potential PET-MAD, 64 runs (165 atoms): 2,443 to 5,454 s each on 4 vCPUs (AMD EPYC, Intel Xeon).", "r²SCAN relaxation, 128 runs (165 atoms): 82 to 1,142 s each on 16 vCPUs (AMD EPYC, Intel Xeon).", "HSE06 single point, 4 runs (165 atoms): 401 to 666 s each on 16 vCPUs (AMD EPYC)."]}